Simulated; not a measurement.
{"material": "amorphous Si₄₅N₃₉C₁₆ at 2.666 g/cm³", "nominal_atomic_percent": {"C": 16.0, "N": 39.0, "Si": 45.0}, "how_its_cells_were_made": "Learned potentials (NEPs) cooled 6 melts of about 100 atoms (starting temperature 4000 to 4600 K) at 8.8 to 41 K/ps, at the stated density. Of several coolings of each, the amorphous one of lowest energy was annealed by the learned potential PET-MAD. The amorphous ones were 1 from NEP89 and 5 from the NEP fitted to PBEsol. VASP, in r²SCAN+rVV10 without spin, then relaxed each glass's atoms at 0 K. Springs hindered gas molecules from forming while it was hot. The density is an input. So fast a quench leaves far more dangling bonds than a real film has, and the composition may really crystallise or unmix.", "cell": "Number 1 of 6. One cell's values scatter about the glass's.", "atoms_in_the_cell": {"C": 16, "N": 38, "Si": 44}, "structure": {"method": "A learned potential's quench, last relaxed in r²SCAN+rVV10 by our DFT code.", "cubic_cell_side_angstrom": 10.688, "positions_angstrom": {"C": [[3.96, 10.01, 10.11], [2.38, 6.62, 7.53], [8.37, 1.26, 5.9], [9.21, 10.52, 1.03], [7.08, 7.49, 5.26], [5.82, 10.32, 5.05], [2.78, 3.59, 6.48], [0.03, 2.64, 0.78], [1.48, 5.78, 4.53], [0.66, 8.15, 1.59], [5.22, 2.18, 5.77], [6.82, 8.79, 2.32], [2.14, 8.07, 2.33], [7.0, 1.23, 2.98], [10.65, 5.34, 1.11], [5.2, 8.24, 7.53]], "N": [[7.81, 2.27, 0.07], [4.06, 4.32, 3.85], [2.51, 0.75, 5.41], [4.0, 9.59, 0.65], [8.14, 9.2, 6.8], [7.15, 2.75, 8.01], [2.59, 4.93, 1.7], [10.45, 6.95, 9.08], [9.26, 4.31, 4.64], [8.87, 9.65, 4.06], [9.46, 1.23, 8.72], [9.93, 1.56, 3.52], [6.45, 8.87, 10.39], [8.75, 7.44, 0.45], [8.65, 4.68, 9.97], [5.39, 5.38, 6.29], [1.43, 0.27, 1.96], [4.73, 6.64, 1.44], [5.51, 3.77, 1.15], [8.19, 3.95, 2.05], [2.44, 6.92, 10.36], [4.41, 2.71, 8.88], [4.75, 5.54, 9.13], [9.91, 6.84, 6.24], [4.26, 7.14, 4.32], [9.09, 6.62, 3.33], [6.44, 5.34, 3.54], [6.31, 0.37, 8.22], [0.24, 2.38, 6.17], [1.61, 2.87, 3.64], [7.63, 6.62, 8.17], [1.7, 1.41, 8.5], [2.39, 8.6, 5.49], [2.21, 4.26, 9.55], [1.04, 9.59, 10.08], [4.13, 10.66, 3.14], [2.57, 9.66, 7.68], [0.08, 10.41, 6.53]], "Si": [[0.15, 1.23, 7.56], [6.72, 1.31, 4.99], [1.75, 10.03, 6.17], [0.34, 9.9, 1.03], [6.4, 8.98, 6.17], [2.99, 6.66, 1.32], [5.57, 1.98, 7.77], [8.8, 6.41, 9.6], [9.43, 4.1, 0.83], [7.42, 3.52, 9.53], [5.26, 4.01, 9.97], [2.88, 9.94, 2.15], [2.71, 2.94, 8.42], [8.13, 4.98, 3.4], [4.49, 3.95, 5.61], [4.18, 0.59, 4.89], [0.64, 1.87, 2.49], [5.66, 6.37, 4.82], [9.38, 1.43, 10.56], [5.61, 9.56, 8.98], [2.23, 10.47, 9.14], [9.6, 2.51, 5.04], [10.24, 5.84, 4.78], [8.31, 7.42, 6.71], [7.96, 8.14, 3.76], [5.09, 4.95, 2.45], [2.37, 4.45, 3.39], [5.51, 8.18, 1.1], [7.92, 8.98, 0.71], [1.8, 2.37, 5.38], [3.27, 8.19, 7.03], [1.87, 5.21, 6.35], [8.77, 0.39, 2.91], [7.01, 2.75, 1.6], [0.92, 7.79, 10.28], [7.94, 1.23, 7.79], [9.15, 10.2, 5.77], [5.76, 6.32, 7.82], [0.4, 6.43, 7.54], [2.61, 7.44, 4.2], [10.01, 6.88, 1.67], [1.3, 4.31, 0.49], [2.98, 5.83, 9.12], [5.91, 10.31, 3.16]]}}, "density": {"method": "It's an input.", "g_per_cm3": 2.67}, "pressure": {"method": "The static pressure at that density, in r²SCAN+rVV10 by our DFT code.", "known_error": "It was within 1.5 GPa of VASP's in 19 films. It depends on the quench, and isn't a prediction of a deposited film's stress.", "caution": "Some of these results are doubtful; see the notes after them.", "gpa": -16.8, "notes_on_the_results": {"caution": ["At this density the quenched network is strongly stretched, so the values below aren't those of a film that is free of stress."]}}, "thermal_conductivity": {"method": "Calculated by the harmonic theory of Allen and Feldman, in r²SCAN+rVV10 without spin, by our plane-wave PAW DFT code. That relaxed the cell's atoms again at its volume, to 0.003 eV/Å, and found its force constants by perturbation theory, at 500 eV and the k-point (¼, ¼, ¼). They were interpolated to 4×4×4 wavevectors, with the long-ranged forces of the Born charges. A mode's diffusivity sums its couplings to the others by the heat flux, and we gave that sum's delta function a Gaussian's standard deviation of 1.8 meV, which is four spacings of the lower half of the modes. The modes have Bose–Einstein statistics, and the structure is frozen at every temperature. Anharmonicity, the long free paths of sound waves, any electrons' heat and a film's interfaces are left out.", "known_error": "It failed its check, and can read far too low. For 17 films of silicon nitride, silicon and carbon at room temperature, it gave a median 0.7 of the measured value, and 0.4 to 1.0 for eight in ten. It told them apart no better than one constant does. Hydrogenated silicon came out at a third of the measured value, and a bulk diamond-like carbon at under a tenth. Three carbon films read 0.8 to 1.5 at room temperature, and 0.4 to 0.9 at 100 K.", "cautions": ["Some of these results are doubtful; see the notes after them."], "at_300_k_w_per_m_k": 1.41, "along_x_y_and_z_at_300_k_w_per_m_k": [1.54, 1.27, 1.41], "by_temperature_w_per_m_k": {"100 K": 0.552, "150 K": 0.871, "200 K": 1.11, "250 K": 1.28, "300 K": 1.41, "400 K": 1.57, "500 K": 1.66, "600 K": 1.72}, "notes_on_the_results": {"cautions": ["In this cell, halving or doubling the Gaussian changes the value at 300 K by 15%.", "In this cell, halving or doubling the Gaussian changes the value at 100 K by 33%."]}}, "dielectric_response": {"method": "Perturbation theory in r²SCAN+rVV10 by our DFT code, on a shifted 2×2×2 mesh, with the ions' part from the harmonic modes at Γ. One soft mode can dominate that part in a cell.", "known_error": "These weren't checked against measurements, and defect levels in a quenched cell's gap can inflate them. In 16 cells the electronic constant was a median 7% above that of a method in VASP, and the static one 11%.", "electronic_dielectric_constant": 5.19, "static_dielectric_constant": 9.71, "mean_born_charges_e": {"C": -2.16, "N": -2.64, "Si": 3.06}}, "run_times": ["r²SCAN+rVV10 relaxation, perturbation theory with a field and Allen–Feldman sums in our DFT code (98 atoms): 624 s on 16 vCPUs (AMD EPYC)."]}